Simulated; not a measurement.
{"formula": "Mn2P", "space_group": "P-62m", "property": "Raman spectrum", "method": {"name": "harmonic modes at Γ, from force constants by displacements in r²SCAN", "program": "The DFT code, with our own scripts for the modes and their symmetries", "known_error": "In our tests on 8 metals, half of 23 measured Raman lines were met within 2.1%, but three were 13 to 15% off."}, "notes": ["Only a few kinds of bond are examined in naming a mode's motion, so it may also stretch others.", "The lines' areas aren't calculated.", "The magnetic order has less symmetry than the atoms, and the modes are averaged over its domains, so any splitting that it causes is left out.", "Scattering by magnons is left out.", "The k-points can move a metal's low modes far: in our tests a denser mesh raised one by half in one metal, and made a large imaginary one real in another.", "The remaining notes are on the crystal's structure and ground state.", "A real form can lie above another if it is made at high pressure or temperature. DFT can also misrank two forms, as r²SCAN puts rutile above anatase, and hcp Co above bcc.", "r²SCAN can give a metal moments that are too large, or that the real one lacks, and can choose the wrong order.", "r²SCAN's large moments on Mn made several metals' volumes over 5% too large in our tests."], "caution": "Some of these results are doubtful; see the notes after them.", "structure": {"cell": {"a": 6.163, "c": 3.405}, "sites": [["Mn", "3f", 0.4068, 0, 0], ["Mn", "3g", 0.7437, 0, 0.5], ["P", "1a", 0, 0, 0], ["P", "2d", "1/3", "2/3", 0.5]], "relaxed_in": "r²SCAN", "starting_structure": "a measured one from the Crystallography Open Database"}, "values": {"lines_allowed_by_symmetry": 10, "strongest_line_cm-1": null, "strongest_line_percent_of_area": null, "strongest_line_efficiency_1e-9_per_cm_per_sr": null, "total_efficiency_1e-9_per_cm_per_sr": null, "lines": [{"frequency_cm-1": 156, "symmetry": "E′", "kinetic_energy_and_motion": "Mn 94%"}, {"frequency_cm-1": 190, "symmetry": "A1′", "kinetic_energy_and_motion": "Mn 100%"}, {"frequency_cm-1": 192, "symmetry": "E″", "kinetic_energy_and_motion": "Mn 100%"}, {"frequency_cm-1": 210, "symmetry": "E′", "kinetic_energy_and_motion": "Mn 68%, P 32%"}, {"frequency_cm-1": 221, "symmetry": "E″", "kinetic_energy_and_motion": "Mn 100%"}, {"frequency_cm-1": 233, "symmetry": "E′", "kinetic_energy_and_motion": "Mn 89%"}, {"frequency_cm-1": 297, "symmetry": "A1′", "kinetic_energy_and_motion": "Mn 100%"}, {"frequency_cm-1": 317, "symmetry": "E′", "kinetic_energy_and_motion": "P 88%; stretches Mn–P"}, {"frequency_cm-1": 362, "symmetry": "E′", "kinetic_energy_and_motion": "P 75%, Mn 25%; stretches Mn–P"}, {"frequency_cm-1": 370, "symmetry": "E′", "kinetic_energy_and_motion": "P 66%, Mn 34%; stretches Mn–P"}], "optical_modes_by_where_symmetry_allows_them": {"Raman": "2A1′ + 2E″", "infrared": "3A2″", "Raman and infrared": "6E′", "neither Raman nor infrared": "A1″ + 2A2′"}}, "ground_state": {"method": "r²SCAN", "program": "dft", "energy_above_hull_meV_per_atom": 13, "magnetic_order": "ferrimagnetic", "kind_of_order_is_decided_in_this_method": false}, "notes_on_the_results": {"notes": ["In frozen waves, with the same functional and other k-points, the mode nearest to the one at 317 cm⁻¹ lies at 330, so that frequency is doubtful.", "In r²SCAN the crystal has no gap, so any laser would be in resonance.", "A separate calculation of its harmonic spectrum, by frozen waves, found no imaginary mode at its own wavevectors.", "The remaining notes are on the crystal's structure and ground state.", "The crystal lies 13 meV per atom above another structure of this formula, one built by analogy with a form of V₂P, in space group Pnma.", "The magnetic order is undecided, since the lowest states are too close to rank with confidence.", "A non-collinear magnetic order, of which none was calculated, is likely to be lower.", "In its magnetic order, a distortion shifts atoms by up to 0.10 Å, which is averaged out in the structure that is given."]}, "run_times": {"this_property": ["r²SCAN finite-difference Γ-point phonons with their ground state (9 atoms, 792 k-points, spin-polarised): 16 min on 16 vCPUs (AMD EPYC)."]}}